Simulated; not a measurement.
{"film": "Ir", "face": "Ir(111)", "precursor": "Ir(acac)3", "co_reactants": ["N2H4"], "abbreviations": {"Hacac": "acetylacetone (enol), C5H8O2", "acac": "acetylacetonate, C5H7O2"}, "about": "A calculated cycle of thermal atomic layer deposition (ALD), in growth on one face of the film itself, so it says nothing of nucleation on another material. Its values are calculated, and use a measurement only where they say so. The precursor and the process may never have been tried, and volatility wasn't calculated. * marks an adsorbed species, (g) a gas and (s) a solid. Formulas show which atoms are joined, and no multiple bonds.", "caveat": "In rev-vdW-DF2's tests of this slab with Cl, CO and an adatom, a finer k-mesh than the energies' moved an energy of adsorption by up to 0.02 eV (1.0%), a wider cell (where the site was the same) by 0.05 eV (2.3%), and more held layers by 0.06 eV (2.9%), where the percentages are of those energies' mean size.", "series": ["Thermal ALD on Ir(111) with N2H4, in which the metal's precursor changes", "Thermal ALD on Ir(111) from Ir(acac)3, in which the co-reactant changes", "Thermal ALD from Ir(acac)3 and N2H4, in which the film or its face changes"], "conditions": "Ir(acac)3 at 10 Pa for 2 s, then N2H4 at 100 Pa for 10 s, each followed by 5 s in vacuum.", "method": {"slab": "The slab was cut from the crystal at rev-vdW-DF2's lattice (a = 3.859 Å), and is 11.1 Å thick, with its lowest 67% of atoms held.", "dft": "Plane-wave PAW DFT in our DFT code. Each adsorbed fragment and each step was calculated alone on a slab about 11 to 14 Å wide. Learned potentials proposed poses and paths, and rev-vdW-DF2 gave the structures and the adsorbates' harmonic vibrations. r²SCAN+rVV10, optB88-vdW and RPBE are single points on those. optB88-vdW is close kin to rev-vdW-DF2, so their agreement shows little. RPBE has no dispersion, and can leave a molecule unbound on those structures, which acts as a false barrier to its landing, so its kinetics means little for bulky precursors.", "network": "The steps were listed by rule: the loss of each ligand, the scissions of small fragments, chosen transfers of H and of ligands, and the ways to volatile products. A step outside that list may be faster. A metal complex or silane that any of our cycles doses is taken only in the pose in which it lands, even where a step makes it on the face. Some have a form that is lower by 0.2 to about 2 eV, so such a step can be far too slow. A larger ligand breaks down only by the one or two routes that a rough search with the learned potential PET-MAD found easiest, and takes H in one order. That choice matters: for one Ru precursor, adding other cycles' carbon fragments cut the growth 7 to 600 times, and the precursor's own deposition thousands of times.", "rates": "Harmonic transition-state theory, on the adsorbates' own modes less a saddle's lowest, with those under 50 cm⁻¹ raised to that, and ideal gases with their full entropy. There's no tunnelling, and equivalent paths count once. Diffusion and a molecule's landing in its adsorbed state are assumed to have no barrier. An atom joins or leaves a solid, with no barrier, as a bare adatom. On a flat face a lone one usually lies well above the solid, so the last ligand may leave more easily at a real step or island. A metal atom can also do so with one of the face's O, as at a kink, and in a further run with one halogen. Either can give etching, which may or may not be real. Where DFT's layers of a compound film's own elements, or of Al or Zn, gather into islands, atoms also pass straight between those and the solids, which can speed etching as well as growth, though a step's values are a lone adatom's. Other atoms first have to leave theirs.", "simulation": "Our own mean-field rate equations, with 15 sites a nm² and nothing fitted to measurements, ran from the clean face for up to 100 cycles. Residues can go on building up for thousands, so even a growth that isn't marked as still changing may later fall, or stop. By-products never return, one with a metal, Si or B but no C or H leaves no faster than its vapour pressure in that functional allows (where it isn't also a reactant, and the calculated solids and 100 Pa of O2 can make it up; RPBE's is often many powers of ten above the others', and can give false etching), and the face keeps its structure. In a cycle, residues stay on top and block the face, and a solid that their chemical potentials favour is only noted. The precursor was also run by itself, on the steps that all its cycles on this face share, and once more with its metal's carbides, nitrides, oxides and phosphides free to grow and one atomic layer of the film within reach. Any carbon of its own can also become graphite, with no barrier, in a third such run, and in no other. In those three its own O, and its N except on a nitride, are crowded as its other fragments are. No other solid has a surface of its own, so the model can miss the growth of an oxide that ends a real window. The cycles ended sooner only where they repeated exactly, or were very slow to integrate. Any others are marked as still changing if their deposit varied by over 5% plus 0.005 atoms a nm² in the last 30, unless they swing. A swing's mean can depend on the time steps. Bare foreign adatoms that are under 1e-20 a site name no solid, unless the face also holds islands of them, or bare carbon chains.", "crowding": "A fragment's binding weakens as in DFT's layers of it, or of one with the same two or more atoms other than H, and steeply beyond the densest, which a small cell can make too sharp for a large ligand. Any other, and NH3, is raised by the layer's spreading pressure times its van der Waals footprint, and if it's volatile by at most its binding. Any attraction in DFT's layers is left out, unless single atoms gather into islands. A gas with a calculated vapour pressure counts as volatile above 1e-4 Pa, a sharp switch that can itself start or stop the growth. Only this cycle's own layers lend their curves, so another cycle on this face may crowd the same fragment differently. A molecule that may lie on top of the layer takes almost no room, so one that evaporates slowly can pile up past a layer. A metal complex's saddle is raised as its reactants are, and any other by the mean of its two sides. There are no hydrogen bonds between unlike species, so NH3 and H2O are hindered too much. In 5678 of our rev-vdW-DF2 calculations of a fragment or a saddle in a layer of another, made after this rule was chosen, the mean rise was 0.52 eV, and 0.80 eV by this rule, whose mean error was 0.50 eV (77% of the rises' mean size). 40% of those layers were of O, CO, Cl or F, and 75% on pure metals. A full layer can jam, since a step's products need their whole size in it, which can give a false lack of growth. Growth can be very sensitive to those sizes: making one residue 7% smaller cut one cycle's a hundredfold, and giving fragments that differ only in H their own sizes, in place of one, moved some onsets by over 200 K, in several functionals alike. The model also assumes that H crowds only H, that bare metal atoms crowd only each other, that a co-reactant's own O, N, halogen, Si, B, Al or Zn species crowd only each other (but for O beside a halide or oxide precursor), and that all the rest crowd each other. In DFT's layers those groups do crowd each other. The assumption stands in for a real layer's defects and for reactions on top of it, so the groups' amounts can add up to more than a real face holds. One further run has a single group. Where a layer was calculated in two cells, and its lone fragment binds more strongly in the wider one than in the narrower, that gain is left out, as is any smaller repulsion."}, "checks_against_measurements": ["This model missed our pass mark against published processes (70% of each outcome right, and temperatures within 50 K, better than guessing their median and 75% in order). So did an earlier version, whose cases guided its changes. It ran at its own doses, on flat faces, and is fitted to no case, but wasn't built blind to any. Growth counted, self-limited or not, at any temperature that the paper tried, unless one foreign solid stayed favoured. The figures are rev-vdW-DF2's. Its new cases are too few for a pass. Of 6 processes that grew the metal, it grew it in 3, but all of those are just old cases with one more dose. In 6 that grew an oxide or a nitride, it grew no metal, but nothing else either. For 7 precursors, its temperatures of decomposition were a mean 219 K from the published ones (42% of the absolute temperature; +162 K with its sign), or 120 K (23%; +40 K) if their carbon can become graphite, against 85 K for guessing their median. Many of the published ones are only upper bounds, and one is disputed. On the old cases, which are no test of the changes, it grew the metal in 19 of the 24 that did (RPBE in 4, and rev-vdW-DF2 in 2 if every adsorbate crowds every other), and wrongly in 3 of the 11 that didn't. It was off by 78 K (16%; +58 K) in 18 lowest reported temperatures of growth, against 47 K for guessing, and by 267 K (50%; +255 K) in 8 of decomposition, or 126 K (24%; +37 K) with graphite, against 86 K. Temperatures outside 50 to 650 °C count as those ends, and without graphite 9 of the 15 precursors didn't decompose below 650 °C. Most of the processes that grew the metal burn the ligands of Ru, Rh or Ir, and none confirms the model's growth from a chloride, or of a silicide or an aluminide.", "Against the tabulated enthalpies of 26 whole reactions of 12 precursors (halides, carbonyls and RuO₄), for each molecule of precursor, the mean absolute error was 1.57 eV (47% of the mean size) in rev-vdW-DF2, 1.59 (47%) in r²SCAN+rVV10, 1.94 (57%) in optB88-vdW and 1.76 (52%) in RPBE. Every one was too far uphill in every method, so the methods' spread doesn't show this error. VASP repeated three of them in all but RPBE, and was a further 0.05 to 0.36 eV uphill (2% to 13% of the error). In rev-vdW-DF2, 93 differences between them of over 0.3 eV (5.1 on average) were 15% off, and 95% had the right sign. So rev-vdW-DF2 missed our pass mark (0.5 eV and 15%). For 3 that burn two precursors' ligands, the mean absolute error was 5.53 eV (8.9% of the mean size) in rev-vdW-DF2, 4.46 (7.1%) in r²SCAN+rVV10, 5.67 (9.1%) in optB88-vdW and 4.88 (7.8%) in RPBE. So rev-vdW-DF2 missed our pass mark (the same).", "Against 15 barriers of small molecules on Ru, Rh, Ir and NiAl, derived from measurements (three are those of functionals that match molecular beams, one of them RPBE), the mean absolute error was 0.41 eV (46% of the mean size) in rev-vdW-DF2, 0.50 (55%) in r²SCAN+rVV10, 0.35 (39%) in optB88-vdW and 0.16 (18%) in RPBE. On average rev-vdW-DF2 put the 7 from the gas 0.56 eV (77%) too low, the 5 splittings on the surface 0.29 eV (31%) too low and the 3 recombinations 0.28 eV (22%) too high. In rev-vdW-DF2, 29 differences between them of over 0.2 eV (0.87 on average) were 58% off, and 86% had the right sign. So rev-vdW-DF2 missed our pass mark (0.2 eV and 25%, with differences under 50% off and 85% right in sign). RPBE met it. Trends between faces are barely tested. No measured case had a halogen, a precursor or a large ligand, or was on Mo or a silicide.", "Against 9 binding energies of H, O and small molecules on Ru, Rh and Ir, derived from measurements, the mean absolute error was 0.33 eV (29% of the mean size) in rev-vdW-DF2, 0.49 (43%) in r²SCAN+rVV10, 0.33 (29%) in optB88-vdW and 0.29 (25%) in RPBE. In rev-vdW-DF2, all of them were too strong. RPBE's error is mostly that of NH₃ and two alkanes, which it binds too weakly or not at all. In rev-vdW-DF2, 7 differences between them of over 0.2 eV (0.61 on average) were 25% off, and 100% had the right sign. So rev-vdW-DF2 missed our pass mark (0.2 eV and 25%, with differences under 50% off and 85% right in sign). Trends between faces are barely tested. No measured case had a halogen, a precursor or a large ligand, or was on Mo or a compound."], "this_network": {"fragments": 63, "steps": {"with a saddle": 100, "with an estimated top": 3}, "layers": 17}, "how_steps_are_given": "Each functional's list is the reaction energy and the barrier (electronic, in eV), and log10 of the rate constant per second at 200, 300 and 400 °C. All are for the bare face, and count from reactants that lie apart, so crowding changes them. A rate is the constant times each reactant's coverage, and a landing's is for one site at its dose's pressure. The bonds and the prefactor are rev-vdW-DF2's, and the prefactor goes with the electronic barrier at 300 °C. The lists of fastest steps rank only scissions, chosen transfers and desorption, and not additions or most other reverse steps, which may be faster.", "cycle": {"simulation": "rev-vdW-DF2's at 350 °C", "outcome": "self-limited growth", "its last cycle's balance for each Ir atom, to two figures, without traces but with side reactions, which an endless supply of gas can make huge": "Ir(acac)3(g) + 140000 N2H4(g) → Ir(s) + 7700 NHNH(g) + 9 HCN(g) + 6 CO(g) + 260000 H2(g) + 130000 N2(g) + 14000 NH3(g)", "route": "One closed route along that cycle's net flows, for one unit of Ir. Others run beside it, so its net reaction needn't be the balance.", "net": {"reaction": "Ir(acac)3(g) + 6 N2H4(g) → Ir(s) + 9 HCN(g) + 6 CO(g) + 27/2 H2(g) + 3 NH3(g)", "electronic energy, and free energy at 200, 300 and 400 °C with each gas at 1 bar, in eV": {"rev-vdW-DF2": [16.75, -4.16, -7.67, -11.2], "r²SCAN+rVV10": [19.07, -1.84, -5.34, -8.87], "optB88-vdW": [15.69, -5.22, -8.73, -12.26], "RPBE": [12.82, -8.09, -11.59, -15.12]}, "agreement": "The functionals agree on the sign at 300 °C, where they differ by up to 6.25 eV, or 75% of its mean size.", "by_other_methods": {"about": "Enthalpy at 298 K, partly from measurement. The gases and the solid's free atoms are in each method, in Gaussians, with rev-vdW-DF2's vibrations. The atoms condense by their elements' measured enthalpies of sublimation (CRC Handbook, 2000), and a compound forms from its elements in rev-vdW-DF2. It has no spin–orbit coupling, whose lowering of a heavy atom would put deposition further downhill. No rate or simulation uses it. Against the tabulated enthalpies of 12 reductions of gaseous halides and oxides by H₂, the mean absolute error was 0.46 eV (20% of the mean size) in ωB97M-V, 0.55 (23%) in ωB97M(2) and 0.35 (15%) in CCSD(T). So ωB97M-V missed our pass mark (0.5 eV and 15%). On the 26 reactions by which the slabs' methods were checked, the mean absolute error was 0.72 eV (21% of the mean size) in ωB97M-V, 0.85 (25%) in ωB97M(2) and 0.32 (9.4%) in CCSD(T). On the 3 that burn ligands, the mean absolute error was 1.68 eV (2.7% of the mean size) in ωB97M-V, 1.68 (2.7%) in ωB97M(2) and 0.32 (2.1%) in CCSD(T) (on the 1 that gave a value). No scored case had Rh or Ir.", "enthalpy_at_25_°C_eV": {"ωB97M-V": 10.77, "ωB97M(2)": 10.16}}}, "doses": [{"dose": "Ir(acac)3", "sum": "Ir(acac)3(g) → Ir(s) + 6 CO(g) + 21/2 H2(g) + 9 C*", "steps": [{"step": "Ir(acac)3(g) → Ir(acac)3*", "rev-vdW-DF2": [-2.22, 0.0, 3.6, 3.5, 3.5], "r²SCAN+rVV10": [-3.06, 0.0, 3.6, 3.5, 3.5], "optB88-vdW": [-2.22, 0.0, 3.6, 3.5, 3.5], "RPBE": [1.53, 1.53, -22.2, -19.4, -17.3]}, {"step": "Ir(acac)3* → Ir(CH3C(O)CC(CH3)O)(acac)2* + H*", "rev-vdW-DF2": [-0.91, 0.5, 9.5, 10.2, 10.7], "r²SCAN+rVV10": [-1.14, 0.5, 9.6, 10.3, 10.8], "optB88-vdW": [-0.9, 0.57, 8.8, 9.6, 10.2], "RPBE": [0.07, 0.55, 9.0, 9.8, 10.4], "bonds_at_the_saddle": "C–H 1.54 Å", "log10_prefactor": 14.6}, {"step": "Ir(CH3C(O)CC(CH3)O)(acac)2* → Ir(acac)2* + CH3C(O)CC(CH3)O*", "rev-vdW-DF2": [-0.49, 0.66, 6.4, 7.6, 8.5], "r²SCAN+rVV10": [-0.49, 0.75, 5.4, 6.8, 7.8], "optB88-vdW": [-0.45, 0.67, 6.3, 7.6, 8.4], "RPBE": [-1.0, 0.49, 8.2, 9.1, 9.8], "bonds_at_the_saddle": "Ir–O 3.27 Å", "log10_prefactor": 13.4}, {"step": "Ir(acac)2* → Ir(CH3C(O)CC(CH3)O)(acac)* + H*", "rev-vdW-DF2": [-0.8, 0.57, 8.1, 8.8, 9.3], "r²SCAN+rVV10": [-0.83, 0.56, 8.3, 8.9, 9.4], "optB88-vdW": [-0.54, 0.87, 5.0, 6.2, 7.1], "RPBE": [-0.56, 1.08, 2.8, 4.4, 5.5], "bonds_at_the_saddle": "C–H 1.50 Å", "log10_prefactor": 13.9}, {"step": "Ir(CH3C(O)CC(CH3)O)(acac)* → Ir(acac)* + CH3C(O)CC(CH3)O*", "rev-vdW-DF2": [0.24, 0.96, 4.0, 5.8, 7.1], "r²SCAN+rVV10": [0.2, 0.96, 4.0, 5.8, 7.1], "optB88-vdW": [0.21, 0.89, 4.7, 6.5, 7.6], "RPBE": [-0.28, 0.7, 6.8, 8.2, 9.1], "bonds_at_the_saddle": "Ir–O 2.69 Å", "log10_prefactor": 14.3}, {"step": "Ir(acac)* → Ir(CH3C(O)CC(CH3)O)* + H*", "rev-vdW-DF2": [-0.18, 0.9, 5.1, 6.5, 7.6], "r²SCAN+rVV10": [-0.25, 0.91, 4.9, 6.4, 7.5], "optB88-vdW": [-0.1, 0.95, 4.4, 6.0, 7.2], "RPBE": [0.08, 1.09, 3.0, 4.9, 6.1], "bonds_at_the_saddle": "C–H 1.50 Å", "log10_prefactor": 14.4}, {"step": "Ir(CH3C(O)CC(CH3)O)* → Ir* + CH3C(O)CC(CH3)O*", "rev-vdW-DF2": [0.32, 0.93, 3.7, 5.5, 6.7], "r²SCAN+rVV10": [0.33, 0.97, 3.3, 5.1, 6.4], "optB88-vdW": [0.27, 0.83, 4.8, 6.3, 7.4], "RPBE": [0.18, 0.78, 5.3, 6.7, 7.8], "bonds_at_the_saddle": "Ir–O 2.68 Å", "log10_prefactor": 13.6}, {"step": "CH3C(O)CC(CH3)O* → CH3C(C)O* + CH3CO*", "times": "3", "rev-vdW-DF2": [-0.19, 0.73, 5.0, 6.3, 7.1], "r²SCAN+rVV10": [-0.17, 0.74, 4.9, 6.2, 7.1], "optB88-vdW": [-0.17, 0.83, 4.0, 5.4, 6.4], "RPBE": [-0.48, 0.88, 3.5, 5.0, 6.0], "bonds_at_the_saddle": "C–C 1.90 Å", "log10_prefactor": 12.7}, {"step": "CH3C(C)O* → CH3CO* + C*", "times": "3", "rev-vdW-DF2": [-0.16, 0.63, 5.1, 6.3, 7.0], "r²SCAN+rVV10": [-0.36, 0.52, 6.3, 7.2, 7.8], "optB88-vdW": [-0.11, 0.71, 4.3, 5.6, 6.5], "RPBE": [0.12, 0.95, 1.7, 3.4, 4.6], "bonds_at_the_saddle": "C–C 1.96 Å", "log10_prefactor": 11.8}, {"step": "CH3CO* → CH2CO* + H*", "times": "6", "rev-vdW-DF2": [0.23, 0.95, 3.2, 4.7, 5.8], "r²SCAN+rVV10": [0.11, 0.88, 3.9, 5.4, 6.4], "optB88-vdW": [0.33, 1.08, 1.8, 3.5, 4.8], "RPBE": [0.49, 1.19, 0.6, 2.6, 4.0], "bonds_at_the_saddle": "C–H 1.48 Å", "log10_prefactor": 13.1}, {"step": "CH2CO* → CHCO* + H*", "times": "6", "rev-vdW-DF2": [-0.23, 0.38, 10.8, 11.3, 11.7], "r²SCAN+rVV10": [-0.17, 0.45, 10.1, 10.7, 11.2], "optB88-vdW": [-0.22, 0.42, 10.3, 10.9, 11.4], "RPBE": [-0.35, 0.26, 12.1, 12.4, 12.6], "bonds_at_the_saddle": "C–H 1.43 Å", "log10_prefactor": 14.7}, {"step": "CHCO* → CO* + CH*", "times": "6", "rev-vdW-DF2": [-1.31, 0.41, 9.4, 10.1, 10.6], "r²SCAN+rVV10": [-1.49, 0.37, 9.9, 10.5, 10.9], "optB88-vdW": [-1.3, 0.44, 9.2, 9.9, 10.4], "RPBE": [-1.37, 0.39, 9.6, 10.3, 10.8], "bonds_at_the_saddle": "C–C 1.66 Å", "log10_prefactor": 13.7}, {"step": "CO* → CO(g)", "times": "6", "rev-vdW-DF2": [2.18, 2.18, -6.5, -2.7, 0.0], "r²SCAN+rVV10": [2.43, 2.43, -9.2, -4.8, -1.8], "optB88-vdW": [2.13, 2.13, -6.0, -2.3, 0.4], "RPBE": [1.8, 1.8, -2.5, 0.7, 2.9], "log10_prefactor": 16.5}, {"step": "CH* → C* + H*", "times": "6", "rev-vdW-DF2": [0.47, 1.1, 2.6, 4.5, 5.8], "r²SCAN+rVV10": [0.37, 1.05, 3.2, 4.9, 6.2], "optB88-vdW": [0.5, 1.17, 1.9, 3.9, 5.3], "RPBE": [0.54, 1.17, 1.9, 3.9, 5.3], "bonds_at_the_saddle": "C–H 1.53 Å", "log10_prefactor": 14.2}, {"step": "2 H* → H2*", "times": "21/2", "rev-vdW-DF2": [0.96, 1.01, 4.0, 6.0, 7.3], "r²SCAN+rVV10": [1.18, 1.19, 2.2, 4.4, 6.0], "optB88-vdW": [0.88, 0.95, 4.7, 6.5, 7.8], "RPBE": [0.77, 0.93, 4.9, 6.7, 7.9], "bonds_at_the_saddle": "H–H 0.76 Å", "log10_prefactor": 14.9}, {"step": "H2* → H2(g)", "times": "21/2", "rev-vdW-DF2": [0.05, 0.05, 11.1, 11.0, 11.0], "r²SCAN+rVV10": [0.06, 0.06, 11.0, 10.9, 10.9], "optB88-vdW": [0.06, 0.06, 11.0, 10.9, 10.9], "RPBE": [-0.02, 0.0, 11.8, 11.6, 11.5], "log10_prefactor": 11.4}, {"step": "Ir* → Ir(s)", "reaction_energy_eV": {"rev-vdW-DF2": -1.83, "r²SCAN+rVV10": -1.93, "optB88-vdW": -1.73, "RPBE": -1.72}}]}, {"dose": "N2H4", "sum": "6 N2H4(g) + 9 C* → 9 HCN(g) + 3 H2(g) + 3 NH3(g)", "steps": [{"step": "N2H4(g) → N2H4*", "times": "6", "rev-vdW-DF2": [-1.73, 0.0, 5.2, 5.1, 5.1], "r²SCAN+rVV10": [-1.99, 0.0, 5.2, 5.1, 5.1], "optB88-vdW": [-1.65, 0.0, 5.2, 5.1, 5.1], "RPBE": [-0.74, 0.0, 5.2, 5.1, 5.1]}, {"step": "N2H4* → NH2NH* + H*", "times": "6", "rev-vdW-DF2": [-0.33, 0.69, 7.1, 8.1, 8.8], "r²SCAN+rVV10": [-0.4, 0.74, 6.6, 7.7, 8.4], "optB88-vdW": [-0.3, 0.71, 6.9, 7.9, 8.6], "RPBE": [-0.24, 0.72, 6.8, 7.8, 8.5], "bonds_at_the_saddle": "N–H 1.47 Å", "log10_prefactor": 14.1}, {"step": "NH2NH* → NH2* + NH*", "times": "6", "rev-vdW-DF2": [-1.06, 0.65, 7.7, 8.7, 9.5], "r²SCAN+rVV10": [-1.12, 0.77, 6.4, 7.7, 8.6], "optB88-vdW": [-1.07, 0.61, 8.1, 9.1, 9.8], "RPBE": [-1.03, 0.63, 7.9, 8.9, 9.7], "bonds_at_the_saddle": "N–N 2.04 Å", "log10_prefactor": 14.5}, {"step": "2 NH2* → NH3* + NH*", "times": "3", "rev-vdW-DF2": [-0.52, 0.51, 9.2, 9.9, 10.4], "r²SCAN+rVV10": [-0.5, 0.57, 8.5, 9.3, 9.9], "optB88-vdW": [-0.53, 0.5, 9.3, 10.0, 10.5], "RPBE": [-0.59, 0.45, 9.8, 10.4, 10.9], "bonds_at_the_saddle": "N–H 1.23 Å, H–N 1.35 Å", "log10_prefactor": 14.4}, {"step": "NH3* → NH3(g)", "times": "3", "rev-vdW-DF2": [1.3, 1.3, 2.8, 4.9, 6.5], "r²SCAN+rVV10": [1.48, 1.48, 0.9, 3.4, 5.2], "optB88-vdW": [1.28, 1.28, 3.1, 5.2, 6.7], "RPBE": [0.74, 0.74, 8.8, 9.9, 10.7], "log10_prefactor": 16.4}, {"step": "NH* → H* + N*", "times": "9", "rev-vdW-DF2": [0.21, 1.19, 2.1, 4.1, 5.5], "r²SCAN+rVV10": [0.14, 1.21, 2.0, 4.0, 5.4], "optB88-vdW": [0.23, 1.24, 1.6, 3.7, 5.1], "RPBE": [0.23, 1.2, 2.1, 4.1, 5.5], "bonds_at_the_saddle": "N–H 1.41 Å", "log10_prefactor": 14.6}, {"step": "C* + N* → CN*", "times": "9", "rev-vdW-DF2": [0.52, 2.03, -7.8, -4.0, -1.4], "r²SCAN+rVV10": [0.6, 2.18, -9.3, -5.3, -2.5], "optB88-vdW": [0.37, 2.03, -7.7, -4.0, -1.4], "RPBE": [0.28, 1.96, -7.0, -3.4, -0.8], "bonds_at_the_saddle": "C–N 1.79 Å", "log10_prefactor": 13.8}, {"step": "CN* + H* → HCN*", "times": "9", "rev-vdW-DF2": [-0.1, 0.95, 2.7, 4.4, 5.6], "r²SCAN+rVV10": [0.01, 1.07, 1.4, 3.3, 4.7], "optB88-vdW": [-0.05, 1.04, 1.8, 3.6, 4.9], "RPBE": [-0.02, 1.02, 2.0, 3.8, 5.1], "bonds_at_the_saddle": "C–H 1.32 Å", "log10_prefactor": 12.8}, {"step": "HCN* → HCN(g)", "times": "9", "rev-vdW-DF2": [1.42, 1.42, 2.4, 5.0, 6.7], "r²SCAN+rVV10": [1.67, 1.67, -0.2, 2.8, 4.9], "optB88-vdW": [1.27, 1.27, 3.9, 6.2, 7.8], "RPBE": [0.67, 0.67, 10.3, 11.5, 12.3], "log10_prefactor": 17.4}, {"step": "2 H* → H2*", "times": "3", "values": "as above"}, {"step": "H2* → H2(g)", "times": "3", "values": "as above"}]}]}, "competing_reactions": {"fastest_steps_of_each_reactant_and_ligand": {"Ir(acac)3*": [{"step": "Ir(acac)3* → Ir(CH3C(O)CC(CH3)O)(acac)2* + H*", "values": "as above"}, {"step": "Ir(acac)3* → Ir(acac)3(g)", "rev-vdW-DF2": [2.22, 2.22, -1.2, 3.0, 5.9], "r²SCAN+rVV10": [3.06, 3.06, -10.1, -4.4, -0.3], "optB88-vdW": [2.22, 2.22, -1.2, 3.0, 5.9], "RPBE": [-1.53, 0.0, 13.0, 13.1, 13.1], "log10_prefactor": 22.5}, {"step": "Ir(acac)3* + H* → Ir(acac)2* + Hacac*", "note": "Its top isn't a converged saddle, but is held where a learned potential's was.", "rev-vdW-DF2": [-0.9, -0.5, 2.1, 3.9], "r²SCAN+rVV10": [-1.02, -0.5, 2.0, 3.8], "optB88-vdW": [-0.87, 1.56, -1.8, 1.0, 2.9], "RPBE": [-0.32, 2.11, -7.6, -3.8, -1.2], "log10_prefactor": 14.7}], "N2H4*": [{"step": "acac* + N2H4* → Hacac* + NH2NH*", "rev-vdW-DF2": [-0.22, 0.17, 11.9, 12.0, 12.1], "r²SCAN+rVV10": [-0.28, 0.18, 11.8, 11.9, 12.0], "optB88-vdW": [-0.18, 0.16, 12.0, 12.0, 12.1], "RPBE": [-0.09, 0.39, 9.5, 10.0, 10.4], "bonds_at_the_saddle": "N–H 1.27 Å, O–H 1.28 Å", "log10_prefactor": 13.5}, {"step": "N2H4* → 2 NH2*", "rev-vdW-DF2": [-1.17, 0.23, 11.1, 11.4, 11.6], "r²SCAN+rVV10": [-1.27, 0.32, 10.1, 10.6, 10.9], "optB88-vdW": [-1.18, 0.18, 11.5, 11.8, 12.0], "RPBE": [-1.12, 0.2, 11.4, 11.6, 11.8], "bonds_at_the_saddle": "N–N 1.89 Å", "log10_prefactor": 13.4}, {"step": "N2H4* → NH2NH* + H*", "values": "as above"}, {"step": "N2H4* → N2H4(g)", "rev-vdW-DF2": [1.73, 1.73, -0.2, 2.8, 4.9], "r²SCAN+rVV10": [1.99, 1.99, -3.1, 0.4, 2.9], "optB88-vdW": [1.65, 1.65, 0.6, 3.5, 5.4], "RPBE": [0.74, 0.74, 10.3, 11.4, 12.2], "log10_prefactor": 18.0}], "acac*": [{"step": "acac* + N2H4* → Hacac* + NH2NH*", "values": "as above"}, {"step": "acac* → CH3C(O)CC(CH3)O* + H*", "rev-vdW-DF2": [-0.39, 0.5, 9.4, 10.2, 10.7], "r²SCAN+rVV10": [-0.48, 0.52, 9.2, 10.0, 10.5], "optB88-vdW": [-0.36, 0.51, 9.2, 10.0, 10.6], "RPBE": [-0.46, 0.32, 11.2, 11.7, 12.0], "bonds_at_the_saddle": "C–H 1.48 Å", "log10_prefactor": 14.5}, {"step": "acac* → CH3C(CH)O* + CH3CO*", "rev-vdW-DF2": [-0.71, 0.39, 9.1, 9.8, 10.3], "r²SCAN+rVV10": [-0.8, 0.41, 9.0, 9.7, 10.2], "optB88-vdW": [-0.7, 0.37, 9.3, 10.0, 10.4], "RPBE": [-0.94, 0.36, 9.5, 10.1, 10.6], "bonds_at_the_saddle": "C–C 2.10 Å", "log10_prefactor": 13.2}]}, "the_precursor_alone": {"about": "One dose and purge of the precursor on the clean face at 400 °C, in rev-vdW-DF2's simulation.", "gases_given_off_less_taken_up_per_nm2": {"H2(g)": 4.9, "CO(g)": 2.9, "Ir(acac)3(g)": -0.48}, "left_on_each_nm2": {"C*": 4.0, "CH*": 0.16}, "one_of_its_routes": "Ir(acac)3(g) → Ir(s) + 6 CO(g) + 21/2 H2(g) + 9 C*", "steps": [{"step": "Ir(acac)3(g) → Ir(acac)3*", "values": "as above"}, {"step": "Ir(acac)3* → Ir(CH3C(O)CC(CH3)O)(acac)2* + H*", "values": "as above"}, {"step": "Ir(CH3C(O)CC(CH3)O)(acac)2* → Ir(acac)2* + CH3C(O)CC(CH3)O*", "values": "as above"}, {"step": "Ir(acac)2* → Ir(CH3C(O)CC(CH3)O)(acac)* + H*", "values": "as above"}, {"step": "Ir(CH3C(O)CC(CH3)O)(acac)* → Ir(acac)* + CH3C(O)CC(CH3)O*", "values": "as above"}, {"step": "Ir(acac)* → Ir(CH3C(O)CC(CH3)O)* + H*", "values": "as above"}, {"step": "Ir(CH3C(O)CC(CH3)O)* → Ir* + CH3C(O)CC(CH3)O*", "values": "as above"}, {"step": "CH3C(O)CC(CH3)O* → CH3C(C)O* + CH3CO*", "times": "3", "values": "as above"}, {"step": "CH3C(C)O* → CH3CO* + C*", "times": "3", "values": "as above"}, {"step": "CH3CO* → CH2CO* + H*", "times": "6", "values": "as above"}, {"step": "CH2CO* → CHCO* + H*", "times": "6", "values": "as above"}, {"step": "CHCO* → CO* + CH*", "times": "6", "values": "as above"}, {"step": "CO* → CO(g)", "times": "6", "values": "as above"}, {"step": "CH* → C* + H*", "times": "6", "values": "as above"}, {"step": "2 H* → H2*", "times": "21/2", "values": "as above"}, {"step": "H2* → H2(g)", "times": "21/2", "values": "as above"}, {"step": "Ir* → Ir(s)", "values": "as above"}]}, "by_thermodynamics": {"about": "Each reactant's most favourable overall reaction by itself or with the film, whatever its rate, among the calculated solids and this network's gases, by rev-vdW-DF2's free energy at 300 °C.", "Ir(acac)3": {"reaction": "Ir(acac)3(g) → Ir(s) + 27/4 C(s) + 3 CO2(g) + 21/4 CH4(g)", "electronic energy, and free energy at 200, 300 and 400 °C with each gas at 1 bar, in eV": {"rev-vdW-DF2": [-4.68, -9.81, -10.78, -11.72], "r²SCAN+rVV10": [-4.52, -9.65, -10.61, -11.55], "optB88-vdW": [-4.56, -9.69, -10.65, -11.59], "RPBE": [-5.51, -10.64, -11.61, -12.55]}, "agreement": "The functionals agree on the sign at 300 °C, where they differ by up to 1.00 eV, or 9% of its mean size."}, "N2H4": {"reaction": "N2H4(g) → 2 H2(g) + N2(g)", "electronic energy, and free energy at 200, 300 and 400 °C with each gas at 1 bar, in eV": {"rev-vdW-DF2": [-0.21, -1.88, -2.13, -2.38], "r²SCAN+rVV10": [-0.06, -1.73, -1.98, -2.23], "optB88-vdW": [-0.34, -2.0, -2.25, -2.51], "RPBE": [-0.4, -2.07, -2.32, -2.57]}, "agreement": "The functionals agree on the sign at 300 °C, where they differ by up to 0.34 eV, or 16% of its mean size."}}, "decomposition_in_the_gas": {"method": "Single points in Gaussian bases in our DFT code, on PBE0-D3(BJ) structures, for the single steps that a search with the learned potential OrbMol-v2 found likeliest. Saddles have transition-state theory's rates, and bonds that break without one a ceiling, from rejoining at every collision. The rates are for 10 Pa of the vapour in 100 Pa of N2, and are forward ones alone, so less is lost where the products rejoin. Surfaces, chains and routes of several steps aren't counted, and can be far faster. Against 5 measured rates of silanes' and aluminium alkyls' eliminations at high pressure, the rates were off by a mean factor of 18.1 in ωB97M-V, 19.8 in PBE0-D3(BJ) and 86.0 in r²SCAN-D4. As free-energy barriers, in ωB97M-V, 8 differences between them of over 0.2 eV (0.68 on average) were 29% off, and 100% had the right sign. So ωB97M-V missed our pass mark (tenfold, with differences under 50% off and 85% right in sign). No transition metal's rate was checked, nor the slowing at low pressure. These rates aren't in the simulation.", "Ir(acac)3": {"fastest_at_400_°C": "Ir(acac)3 → Ir(acac)2 + acac", "log10 of a ceiling on the calculated channels' forward rate per second at 200, 300 and 400 °C": {"ωB97M-V": [-12.3, -6.2, -2.0], "PBE0-D3(BJ)": [-11.5, -5.6, -1.4], "r²SCAN-D4": [-12.6, -6.5, -2.2], "ωB97M(2)": [-14.3, -7.9, -3.4]}}, "N2H4": {"fastest_at_400_°C": "N2H4 → 2 NH2", "doubts": ["The total lacks N2H4 → NHNH + H2, which has no rate but may be faster."], "log10 of a ceiling on the calculated channels' forward rate per second at 200, 300 and 400 °C": {"ωB97M-V": [-16.7, -11.6, -8.0], "PBE0-D3(BJ)": [-16.1, -11.1, -7.6], "r²SCAN-D4": [-13.5, -9.0, -5.9], "ωB97M(2)": [-16.8, -11.7, -8.1], "CCSD(T)": [-15.6, -10.7, -7.3]}}}}, "simulated_growth": {"about": "Simulated every 25 °C. Growth is the metal's atoms a nm² in the last cycle, and counts from 0.15. It's unlimited, as in chemical vapour deposition, if it's over 30 or if a dose of the precursor by itself still deposits over a quarter as much after 200 to 1,900 s of it, on the shared steps, which lack any traps or routes that this cycle's add. That deposit may then still be changing, by tenfold or more. What one reactant deposits otherwise is named at about that share, and etching is a net loss of the metal. Such rates assume an endless supply of gas. Self-limited growth needn't be saturated, since the cycle may clear the residues that stop a reactant by itself. A window is where growth is self-limited, the metal's share of the deposit is within 9 at.% of the film's, the precursor doesn't go on depositing with its residues, and no foreign solid is named. One is named only if it's favoured at the end of every dose (in unlimited growth, of the precursor's), among the elements and the incomplete set of compounds, nearly all binary, that were calculated. The face also has to hold over one atom a nm² of each of its foreign elements, even if only in whole ligands, so a solid may be favoured within a window too. Of several, the one that gains most for each of its atoms is named, though another may be more stable. Where the cycles swing, and no solid passes that test in all of them, one that passes it in over half of them is named. All four functionals put every checked deposition from a halide, a carbonyl or RuO4 too far uphill, by about half of its enthalpy's mean size, so a lack of growth, or etching, may be false even where they agree.", "doubt": "The precursor's carbon has no sink in the model's main runs, so any that stays shuts the face, and limits the growth by assumption. A lack of deposition by the precursor alone, or a window's upper end, is therefore no sign that it's stable. In the other limit, if its carbon can also become graphite with no barrier, which may be too easy, the precursor alone first goes on depositing at 225 °C in rev-vdW-DF2. Only bare C atoms and chains become graphite, so any other fragments can jam the face, and delay that by over 100 K. At 225 °C in optB88-vdW the cycles don't settle, but swing, and their mean is given. Such swings need the model's uniform layer, and may not be real. Near or below the simulated amounts of NH*, DFT's layers rebuild the face or react, so their saturation is unsure, and a real face may go on reacting. Whether rev-vdW-DF2 has a window rests on which adsorbates are assumed to crowd each other.", "rev-vdW-DF2": {"outcomes": {"50 to 225 °C": "no growth of Ir, with solid C favoured", "250 to 275 °C": "self-limited growth, with solid C favoured", "300 to 650 °C": "self-limited growth"}, "°C": [100, 150, 200, 250, 300, 350, 400], "Ir in a cycle": [0, 0, 0.032, 0.21, 0.69, 0.65, 0.67], "Ir from the precursor alone, with no sink for its carbon": [0, 0, 0, 0, 0, 0, 0], "Ir from the precursor alone, if its residues can form solids, and its carbon graphite, with no barrier": [0, 0, 0.04, 0.46, 3.3, 21, 100], "C left in broken ligands by its first dose": [14, 13, 11, 7.3, 5.6, 4.8, 4.3], "at_225_°C_where_the_cycles_give_no_growth": {"left_on_each_nm2": {"N*": 6.6, "CH*": 3.9, "CO*": 1.2, "C*": 0.43}}}, "r²SCAN+rVV10": {"outcomes": {"50 to 225 °C": "no growth of Ir, with solid C favoured", "250 to 325 °C": "self-limited growth, with solid C favoured", "350 to 650 °C": "self-limited growth"}, "°C": [100, 150, 200, 250, 300, 350, 400], "Ir in a cycle": [0, 0, 0.022, 0.18, 0.51, 0.82, 0.87], "Ir from the precursor alone, with no sink for its carbon": [0, 0, 0, 0, 0, 0, 0], "Ir from the precursor alone, if its residues can form solids, and its carbon graphite, with no barrier": [0, 0, 0.011, 0.15, 1.3, 10, 66], "C left in broken ligands by its first dose": [14, 14, 11, 8.3, 7.1, 7.4, 6.6], "at_225_°C_where_the_cycles_give_no_growth": {"left_on_each_nm2": {"N*": 6.2, "CO*": 6.2, "CH*": 1.3, "C*": 0.051}, "most_limiting_step": "CO* → CO(g), in the dose and purge of Ir(acac)3. Its barrier on the bare face is 2.43 eV. Made ten times faster both ways, it raises the growth a few cycles later from 0.062 to 0.14, the most of 29 tried that pile up no residue. Over the last 20 of 200 more cycles the mean growth is 0.13 with that haste, and 0.062 without."}}, "optB88-vdW": {"outcomes": {"50 to 225 °C": "no growth of Ir, with solid C favoured", "250 to 300 °C": "self-limited growth, with solid C favoured", "325 to 650 °C": "self-limited growth"}, "°C": [100, 150, 200, 250, 300, 350, 400], "Ir in a cycle": [0, 0, 0.022, 0.16, 0.61, 0.61, 0.61], "Ir from the precursor alone, with no sink for its carbon": [0, 0, 0, 0, 0, 0, 0], "Ir from the precursor alone, if its residues can form solids, and its carbon graphite, with no barrier": [0, 0, 0.055, 0.58, 4.2, 26, 120], "where_the_layer_swings_from_cycle_to_cycle_so_that_the_last_ones'_mean_is_given": "225 °C", "C left in broken ligands by its first dose": [14, 13, 12, 9.1, 7.1, 5.4, 4.2], "at_225_°C_where_the_cycles_give_no_growth": {"left_on_each_nm2": {"N*": 6.5, "CH*": 4.9, "CO*": 0.48, "CN*": 0.37}}}, "RPBE": {"outcomes": {"50 to 650 °C": "no growth of Ir"}, "°C": [100, 150, 200, 250, 300, 350, 400], "Ir in a cycle": [0, 0, 0, 0, 0, 0, 0], "Ir from the precursor alone, with no sink for its carbon": [0, 0, 0, 0, 0, 0, 0], "Ir from the precursor alone, if its residues can form solids, and its carbon graphite, with no barrier": [0, 0, 0, 0, 0, 0, 0], "C left in broken ligands by its first dose": [0, 0, 0, 0, 0, 0, 0], "at_400_°C_where_the_cycles_give_no_growth": {"left_on_each_nm2": {"N*": 3.9}}}, "rev-vdW-DF2, if every adsorbate crowds every other": {"50 to 75 °C": "no growth of Ir", "100 to 225 °C": "no growth of Ir, with solid C favoured", "250 to 400 °C": "no growth of Ir", "425 to 650 °C": "self-limited growth"}}, "one_simulated_cycle": {"about": "Cycle 3 of rev-vdW-DF2's simulation at 350 °C, on each nm². Only the largest amounts are given.", "doses": [{"dose": "Ir(acac)3", "gases_given_off_less_taken_up": {"H2(g)": 5.8, "CO(g)": 3.9, "HCN(g)": 1.9, "Ir(acac)3(g)": -0.65}, "left_after_its_purge": {"C*": 3.8, "N*": 3.2, "CH*": 0.18}}, {"dose": "N2H4", "gases_given_off_less_taken_up": {"H2(g)": 170000, "N2H4(g)": -93000, "N2(g)": 83000, "NH3(g)": 9400, "NHNH(g)": 5000, "HCN(g)": 4.0}, "left_after_its_purge": {"N*": 5.2}}]}, "simulated_window_up_to_400_°C": {"rev-vdW-DF2": "300 to 400 °C", "r²SCAN+rVV10": "350 to 400 °C", "optB88-vdW": "325 to 400 °C", "RPBE": "none", "agreement": "The functionals disagree on whether there is one.", "rev-vdW-DF2, if every adsorbate crowds every other": "none", "what the precursor's own deposition leaves of each window if its carbon can also become graphite with no barrier": {"rev-vdW-DF2": "none", "r²SCAN+rVV10": "none", "optB88-vdW": "none"}, "caveat": "Within rev-vdW-DF2's window, a long dose of the precursor by itself favours solid C. It might go on decomposing on that solid, which the model can't show, so a real window may end far lower.", "solids_within_a_cycle": "At 350 °C rev-vdW-DF2 favours solid C after Ir(acac)3, by 0.85 eV an atom. The model keeps such atoms on top, for another dose to remove, so a real film may be less pure, or that solid.", "self-limited growth, without the window's other conditions": {"rev-vdW-DF2": "250 to 400 °C", "r²SCAN+rVV10": "250 to 400 °C", "optB88-vdW": "250 to 400 °C", "RPBE": "none"}}}